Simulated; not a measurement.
{"fragment": "AlHCl", "formula": "AlHCl", "face": "Al₃Ti(110)", "about": "Part of a network of reactions for the thermal atomic layer deposition of Al3Ti on itself. The slab was cut from the crystal at rev-vdW-DF2's lattice (a = 3.833, c = 8.610 Å), and is 8.1 Å thick, with its lowest 57% of atoms held and Al outermost. In rev-vdW-DF2 it had the lowest surface energy of 23 endings of 9 low-index faces that aren't polar, each in its smallest cell, at chemical potentials midway between those of the film's equilibria with its two neighbouring solids. In rev-vdW-DF2's tests of this slab with Cl, CO and an adatom, a finer k-mesh than the energies' moved an energy of adsorption by up to 0.03 eV (1.9%), a wider cell (where the site was the same) by 0.007 eV (0.5%), and more held layers by 0.07 eV (4.5%), where the percentages are of those energies' mean size.", "method": "Plane-wave PAW DFT. rev-vdW-DF2 made the structures and vibrations, from starts that learned potentials proposed, and r²SCAN+rVV10, optB88-vdW and RPBE are single points on those structures. optB88-vdW is close kin to rev-vdW-DF2, so their agreement shows little, and RPBE has no dispersion, so it binds large fragments too weakly. A star marks what is adsorbed. Each fragment is alone in its cell on a clean face, where a film that grows is crowded and rough. Energies are electronic, with no zero-point energy unless they say so. The slab is Al66Ti18, with its lowest 48 atoms held, in a cell of 1.40 nm² by 25 Å, with a dipole correction. Its k-mesh is 2×2 shifted for structures and 3×3 shifted for energies, which are extrapolated from a Gaussian smearing of 0.2 eV. Each energy had a search for lower electronic states. rev-vdW-DF2's also tested for a magnet, and the other methods have spin only where it found one. Free molecules and solids were relaxed in rev-vdW-DF2 too, in cells and meshes of their own, and each method has one cutoff for them and the slab. Atoms count as bonded within 1.22 times the sum of their covalent radii plus 0.1 Å, and hollows of different stacking aren't told apart. Wavenumbers are with the slab held still, so by the reduced mass the stretch of a bond to one of its atoms is too low, by up to about half where that atom is much the lighter.", "search": "The learned potential PET-MAD relaxed 40 starts, which were made by docking it at random sites. It then tried 16 changes to the lowest. Another learned potential relaxed 96 more starts. DFT relaxed 5 of the proposed structures.", "known_errors": ["Against 9 binding energies of H, O and small molecules on Ru, Rh and Ir, derived from measurements, the mean absolute error was 0.33 eV (29% of the mean size) in rev-vdW-DF2, 0.49 (43%) in r²SCAN+rVV10, 0.33 (29%) in optB88-vdW and 0.29 (25%) in RPBE. In rev-vdW-DF2, all of them were too strong. RPBE's error is mostly that of NH₃ and two alkanes, which it binds too weakly or not at all. In rev-vdW-DF2, 7 differences between them of over 0.2 eV (0.61 on average) were 25% off, and 100% had the right sign. So rev-vdW-DF2 missed our pass mark (0.2 eV and 25%, with differences under 50% off and 85% right in sign). Trends between faces are barely tested. No measured case had a halogen, a precursor or a large ligand, or was on Mo or a compound.", "In all 26 whole reactions that were checked against tabulated enthalpies (of metal halides, carbonyls and RuO₄), all four methods put the way from the gaseous precursor to the film too far uphill, by a mean 1.6 to 1.9 eV a molecule (47% to 57% of the mean size). Their spread doesn't show this error, and how it's shared among the steps is unknown.", "A random 75 early fragments were searched again, about three times as hard and from another seed. In rev-vdW-DF2 that found a state over 0.1 eV lower (3% of a mean formation energy) in 6 of them, by at most 0.8 eV. The larger ones among them had had about 50 to 65 starts on PET-MAD, where later ones have 112."], "first_starts_that_became_something_else_on_PET-MAD": {"Al* + Cl* + H*": 2, "AlCl* + H*": 2, "AlH* + Cl*": 1}, "formation_energy_eV": {"reaction": "Al(solid) + HCl(g) → AlHCl*", "rev-vdW-DF2": -1.88, "r²SCAN+rVV10": -2.0, "optB88-vdW": -2.01, "RPBE": -1.54, "range": "0.47 eV, 25% of their mean size (0.13 eV without RPBE)", "signs": "agree"}, "in_rev-vdW-DF2": {"bonded": "Al to 4 Al and 1 Ti; H to 1 Al", "bonds_to_the_slab_Å": {"Al1–Ti(s)": [2.61], "Al1–Al(s)": [2.64, 2.87, 2.93, 3.17], "H3–Al(s)": [1.75]}, "own_bonds_Å": {"Al1–Cl2": 2.14, "Al1–H3": 1.81}, "bader_charge_e": -0.71, "bader_charges_e": {"Al1": 0.96, "Cl2": -0.82, "H3": -0.85}, "work_function_eV": {"clean": 4.3, "with_it": 4.68}, "d_band_centre_of_the_bonded_atoms_when_clean_eV": 1.23, "largest_move_of_a_slab_atom_Å": 0.18, "wavenumbers_cm-1": "35 56 130 172 219 485 503 1063 1283", "poses_and_their_eV_above_it_on_the_structures_mesh": [["Al to 4 Al and 1 Ti; H to 1 Al", 0.0], ["Al to 3 Al and 1 Ti; H to 1 Al", 0.0], ["Al to 4 Al and 1 Ti; Cl to 1 Al", 0.05], ["Al to 3 Al and 1 Ti; H to 1 Ti", 0.35]], "structure_Å": "Al1 0.00 0.00 1.29; Cl2 -0.68 0.58 3.24; H3 1.12 -1.35 1.74; Ti(s) -0.26 0.21 -1.30; Al(s) 1.14 2.36 -0.02; Al(s) -1.61 -1.96 -0.04; Al(s) -1.63 2.37 -0.04; Al(s) 1.20 -2.04 0.13"}, "run_times": ["a search for a fragment's poses with the learned potential PET-MAD (87 atoms): 127 s on 16 vCPUs (AMD EPYC).", "relaxations with a learned potential, and not DFT (87 atoms): 27 s on one shared H100.", "rev-vdW-DF2 relaxation of a slab, 6 runs (84 to 87 atoms): 22 to 205 s each on 16 vCPUs (AMD EPYC, Intel Xeon).", "rev-vdW-DF2 single point on a slab, with a search for lower electronic states, 4 runs (84 to 87 atoms): 16 to 228 s each on 16 vCPUs (AMD EPYC).", "r²SCAN+rVV10 single point on a slab, with a search for lower electronic states, 2 runs (84 to 87 atoms): 87 to 145 s each on 16 vCPUs (AMD EPYC).", "optB88-vdW single point on a slab, with a search for lower electronic states, 2 runs (84 to 87 atoms): 23 to 29 s each on 16 vCPUs (AMD EPYC).", "RPBE single point on a slab, with a search for lower electronic states, 2 runs (84 to 87 atoms): 21 to 42 s each on 16 vCPUs (AMD EPYC, Intel Xeon).", "rev-vdW-DF2 force constants of an adsorbate by finite differences in the DFT code (87 atoms): 507 s on 16 vCPUs (AMD EPYC)."]}